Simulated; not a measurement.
{"material": "amorphous B₀.₆Lu₀.₄O₁.₀₉N₀.₂₇ on SiGe", "family": "amorphous insulators on silicon, germanium and other cubic channels", "design": {"channel": "SiGe", "host": "B", "guest": "Lu", "share": 0.4, "nitrogen": 0.2}, "what": "one periodic stack of amorphous B₀.₆Lu₀.₄O₁.₀₉N₀.₂₇ and SiGe(001), with two interfaces", "formula": "Lu24B36Ge44N20O76Si44", "method": "A stack is periodic, with two abrupt interfaces on SiGe(001), and has no native oxide, interlayer, hydrogen or fixed charge. The insulator has just enough extra anions to take the electrons of the faces' cut bonds. The channel is an unstrained, ordered cell of eight atoms, and not a random alloy. The insulator was melted and quenched between the faces by the learned potential PET-MAD, with every mass set to 25 u, under restraints that keep the channel whole, its back bonds free of anions, the anions apart and the film unpolarised. Then r²SCAN relaxed it for up to about eight steps at one k-point, with the channel's inner planes held, and lined up the two sides by the potentials at their atoms. The insulator's edges are medians over 6 cells of the glass alone, which PET-MAD quenched and r²SCAN relaxed. They are from PBE0 with 1/ε∞ of exact exchange, in one snapshot of PET-MAD's zero-point and 300 K vibrations. The channel's edges are HSE06's at r²SCAN's lattice, with the valence edge raised as spin–orbit coupling raises r²SCAN's. The code is our DFT code, but for the channel's lattice and spin–orbit shift and the glass's ε∞, which are VASP's.", "check_against_measurements": {"summary": "This method failed its check, against internal photoemission from one group on 12 channels and photoemission from seven groups on silicon. Between channels, a change in the insulator's conduction edge over the channel's valence edge was 0.68 eV off (root mean square), where 0.5 was allowed and predicting no change gives 0.70. A change of insulator was 0.69 eV off for electrons, against 0.64, and 0.87 for holes, against 0.92. Without silica, both were about twice as far off as predicting no change. Against internal photoemission, the conduction edges of insulators other than silica lay 0.5 eV too low on silicon, on average, and 0.5 eV too high on germanium. Barriers for holes were 0.7 eV too high on average, and Al₂O₃'s and HfO₂'s on silicon 0.9 to 2.3 eV too high. Nine of the alloy channels weren't compared, SiGe among them. The channel's gap, which the barrier for electrons subtracts, is unchecked, as are the density, the permittivity and the bonds.", "properties": {}}, "caveats": ["The potential feels no long-range field, and it sets where the ions near the interface end up, and so the interface's dipole. Melting eight pairs again in r²SCAN moved their mean barriers by up to 0.7 eV, and the standard errors leave that out.", "A stack has a gap if r²SCAN gives it over 0.3 eV at its one k-point. The others are averaged in, and the mean is unsound if they are the majority.", "By our own rule, a cell is partly crystallised if its cations' strongest Bragg peak is over half a perfect crystal's. Glassy ones have 0.15 to 0.4 of it, and some lie between.", "The hybrid's gaps of these glasses can miss those of real films by about 2 eV either way. Silica's is 9.9 eV against a measured 8.9 (Afanas'ev and Stesmans, 2000)."], "this_stack": {"electron_barrier_ev": null, "hole_barrier_ev": null, "r2scan_gap_at_one_k_point_ev": 0.03}, "mean_of_all_stacks": {"electron_barrier_ev": null, "hole_barrier_ev": null, "percent_with_a_gap": 40.0}, "partly_crystallised": false, "strongest_bragg_peak_of_the_cations": 0.118, "mean_atom_of_the_channel_faces": {"bonds_to_insulator_anions": 1.75, "bonds_to_insulator_cations": 0.062, "bonds_along_the_face": 0.125, "share_with_under_four_bonds": 0.125}, "largest_force_left_ev_angstrom": 0.527, "quench_ps": 14.1, "structure_from_learned_potential": {"lattice_angstrom": [[11.106, 0.0, 0.0], [0.0, 11.106, 0.0], [0.0, 0.0, 32.772]], "sites_fractional": [["Si", 0.015, 0.0355, 0.4254], ["Ge", 0.2393, 0.2378, 0.4175], ["Si", 0.0434, 0.5192, 0.4302], ["Ge", 0.2421, 0.749, 0.4182], ["Si", 0.5351, 0.9941, 0.4275], ["Ge", 0.7266, 0.2381, 0.4346], ["Si", 0.5149, 0.5175, 0.4193], ["Ge", 0.7171, 0.7213, 0.4207], ["Si", 0.1211, 0.382, 0.3795], ["Ge", 0.3906, 0.1096, 0.384], ["Si", 0.115, 0.8891, 0.3817], ["Ge", 0.3807, 0.6275, 0.3774], ["Si", 0.6239, 0.3702, 0.382], ["Ge", 0.8697, 0.1388, 0.3839], ["Si", 0.6269, 0.8737, 0.377], ["Ge", 0.8841, 0.6144, 0.3864], ["Si", 0.0003, 0.2514, 0.3394], ["Ge", 0.2494, 0.0021, 0.3395], ["Si", 0.999, 0.7492, 0.3415], ["Ge", 0.2475, 0.5014, 0.3375], ["Si", 0.5013, 0.2478, 0.34], ["Ge", 0.7532, 0.005, 0.3391], ["Si", 0.5037, 0.753, 0.3368], ["Ge", 0.7505, 0.4978, 0.3407], ["Si", 0.1223, 0.125, 0.2965], ["Ge", 0.3778, 0.375, 0.2965], ["Si", 0.1223, 0.625, 0.2965], ["Ge", 0.3778, 0.875, 0.2965], ["Si", 0.6223, 0.125, 0.2965], ["Ge", 0.8778, 0.375, 0.2965], ["Si", 0.6223, 0.625, 0.2965], ["Ge", 0.8778, 0.875, 0.2965], ["Si", 0.0027, 0.0, 0.2542], ["Ge", 0.2472, 0.25, 0.2542], ["Si", 0.0027, 0.5, 0.2542], ["Ge", 0.2472, 0.75, 0.2542], ["Si", 0.5027, 0.0, 0.2542], ["Ge", 0.7472, 0.25, 0.2542], ["Si", 0.5027, 0.5, 0.2542], ["Ge", 0.7472, 0.75, 0.2542], ["Si", 0.1223, 0.375, 0.2118], ["Ge", 0.3778, 0.125, 0.2118], ["Si", 0.1223, 0.875, 0.2118], ["Ge", 0.3778, 0.625, 0.2118], ["Si", 0.6223, 0.375, 0.2118], ["Ge", 0.8778, 0.125, 0.2118], ["Si", 0.6223, 0.875, 0.2118], ["Ge", 0.8778, 0.625, 0.2118], ["Si", 0.0027, 0.25, 0.1694], ["Ge", 0.2472, 0.0, 0.1694], ["Si", 0.0027, 0.75, 0.1694], ["Ge", 0.2472, 0.5, 0.1694], ["Si", 0.5027, 0.25, 0.1694], ["Ge", 0.7472, 0.0, 0.1694], ["Si", 0.5027, 0.75, 0.1694], ["Ge", 0.7472, 0.5, 0.1694], ["Si", 0.1223, 0.125, 0.1271], ["Ge", 0.3778, 0.375, 0.1271], ["Si", 0.1223, 0.625, 0.1271], ["Ge", 0.3778, 0.875, 0.1271], ["Si", 0.6223, 0.125, 0.1271], ["Ge", 0.8778, 0.375, 0.1271], ["Si", 0.6223, 0.625, 0.1271], ["Ge", 0.8778, 0.875, 0.1271], ["Si", 0.0055, 0.0011, 0.0841], ["Ge", 0.241, 0.2544, 0.0799], ["Si", 0.0071, 0.4946, 0.0842], ["Ge", 0.2584, 0.7431, 0.0864], ["Si", 0.501, 0.9979, 0.0829], ["Ge", 0.7513, 0.2455, 0.0842], ["Si", 0.5029, 0.4949, 0.0847], ["Ge", 0.7557, 0.7442, 0.0858], ["Si", 0.1092, 0.3786, 0.0337], ["Ge", 0.3748, 0.1264, 0.0387], ["Si", 0.1312, 0.8672, 0.0469], ["Ge", 0.3804, 0.616, 0.0407], ["Si", 0.6231, 0.3701, 0.0429], ["Ge", 0.8949, 0.1368, 0.0401], ["Si", 0.6268, 0.8601, 0.0444], ["Ge", 0.8868, 0.621, 0.0432], ["Si", 0.9573, 0.2843, 0.9837], ["Ge", 0.2623, 0.9703, 0.9991], ["Si", 0.0337, 0.7302, 0.0038], ["Ge", 0.1969, 0.5604, 0.0002], ["Si", 0.5288, 0.2244, 0.999], ["Ge", 0.7424, 0.0109, 0.0072], ["Si", 0.554, 0.6964, 0.0041], ["Ge", 0.7623, 0.486, 0.0021], ["Lu", 0.0707, 0.2546, 0.4999], ["O", 0.6476, 0.5854, 0.5252], ["O", 0.2301, 0.9821, 0.5807], ["O", 0.9995, 0.3656, 0.6956], ["B", 0.1831, 0.6131, 0.86], ["Lu", 0.5498, 0.7784, 0.8741], ["O", 0.0216, 0.5007, 0.6112], ["O", 0.0614, 0.608, 0.5305], ["O", 0.5404, 0.3945, 0.8024], ["O", 0.9042, 0.2524, 0.5319], ["O", 0.0832, 0.5438, 0.7302], ["N", 0.4107, 0.7357, 0.8286], ["B", 0.1841, 0.3813, 0.8715], ["N", 0.002, 0.1943, 0.9448], ["O", 0.642, 0.1214, 0.919], ["O", 0.959, 0.984, 0.4662], ["O", 0.5577, 0.2858, 0.6841], ["N", 0.7519, 0.9864, 0.6435], ["B", 0.3794, 0.3628, 0.478], ["O", 0.6221, 0.1062, 0.438], ["O", 0.9411, 0.0111, 0.7435], ["B", 0.4505, 0.4233, 0.7762], ["O", 0.1365, 0.4063, 0.537], ["O", 0.6132, 0.6327, 0.666], ["B", 0.5276, 0.1681, 0.9192], ["O", 0.7907, 0.4748, 0.5601], ["B", 0.2367, 0.0967, 0.5654], ["N", 0.5923, 0.6302, 0.4404], ["N", 0.4067, 0.5528, 0.7757], ["O", 0.381, 0.8657, 0.986], ["B", 0.0302, 0.2984, 0.836], ["B", 0.1062, 0.6362, 0.7009], ["O", 0.7105, 0.2146, 0.5587], ["O", 0.7782, 0.3117, 0.6359], ["B", 0.6056, 0.9186, 0.7387], ["O", 0.783, 0.9902, 0.9524], ["Lu", 0.0254, 0.7095, 0.7793], ["Lu", 0.09, 0.9342, 0.6992], ["N", 0.2099, 0.6919, 0.8959], ["N", 0.4785, 0.7734, 0.5639], ["N", 0.6537, 0.5951, 0.9793], ["O", 0.8395, 0.2535, 0.7525], ["Lu", 0.4732, 0.143, 0.7265], ["O", 0.5499, 0.0015, 0.8439], ["B", 0.8218, 0.1682, 0.5468], ["O", 0.3375, 0.9975, 0.8494], ["Lu", 0.3272, 0.9154, 0.7897], ["B", 0.7599, 0.8304, 0.7969], ["O", 0.4307, 0.3597, 0.515], ["O", 0.6366, 0.6303, 0.9012], ["Lu", 0.3343, 0.0327, 0.6359], ["B", 0.3903, 0.6157, 0.7381], ["B", 0.0883, 0.4244, 0.716], ["O", 0.1124, 0.146, 0.4393], ["B", 0.8414, 0.3095, 0.7909], ["O", 0.9495, 0.8785, 0.6479], ["N", 0.2216, 0.412, 0.6354], ["Lu", 0.5755, 0.7701, 0.501], ["Lu", 0.6101, 0.3904, 0.544], ["O", 0.4863, 0.9073, 0.4621], ["Lu", 0.2139, 0.2442, 0.7751], ["B", 0.7634, 0.576, 0.5387], ["O", 0.7363, 0.3254, 0.8119], ["O", 0.105, 0.1312, 0.7235], ["O", 0.9863, 0.8008, 0.554], ["B", 0.3581, 0.8039, 0.7009], ["B", 0.0264, 0.0976, 0.7531], ["O", 0.713, 0.9412, 0.8878], ["Lu", 0.912, 0.3516, 0.5927], ["Lu", 0.0301, 0.0211, 0.5945], ["O", 0.6239, 0.1149, 0.0004], ["O", 0.4227, 0.4346, 0.4471], ["O", 0.6808, 0.8917, 0.5362], ["B", 0.8171, 0.5782, 0.7206], ["Lu", 0.7585, 0.0805, 0.7593], ["O", 0.1437, 0.324, 0.9074], ["O", 0.4399, 0.5684, 0.7018], ["O", 0.4451, 0.1386, 0.89], ["O", 0.9852, 0.811, 0.9669], ["O", 0.0494, 0.13, 0.7921], ["B", 0.7064, 0.7123, 0.6542], ["N", 0.5294, 0.7439, 0.9549], ["Lu", 0.8547, 0.893, 0.512], ["Lu", 0.1299, 0.2342, 0.6643], ["O", 0.1298, 0.881, 0.7921], ["N", 0.8539, 0.3866, 0.9733], ["Lu", 0.313, 0.3794, 0.5752], ["B", 0.7089, 0.0199, 0.9198], ["O", 0.7478, 0.8045, 0.4654], ["B", 0.6245, 0.3041, 0.7954], ["B", 0.7849, 0.7783, 0.7262], ["B", 0.1293, 0.5045, 0.6357], ["O", 0.4945, 0.2437, 0.9506], ["O", 0.2773, 0.2923, 0.4688], ["O", 0.1209, 0.6313, 0.826], ["O", 0.7482, 0.4932, 0.7384], ["B", 0.638, 0.0088, 0.6645], ["O", 0.1387, 0.0387, 0.6498], ["O", 0.3389, 0.7282, 0.7353], ["N", 0.031, 0.4511, 0.4752], ["N", 0.8561, 0.6848, 0.741], ["O", 0.0147, 0.2028, 0.6129], ["O", 0.3294, 0.1885, 0.6772], ["O", 0.094, 0.749, 0.7176], ["B", 0.4207, 0.6711, 0.5683], ["O", 0.9492, 0.3416, 0.8069], ["O", 0.7376, 0.7204, 0.614], ["N", 0.7191, 0.8575, 0.7547], ["O", 0.1456, 0.1293, 0.5397], ["O", 0.314, 0.1763, 0.5843], ["O", 0.7674, 0.0335, 0.8225], ["N", 0.6309, 0.0164, 0.7098], ["N", 0.125, 0.6166, 0.6595], ["N", 0.1546, 0.3307, 0.8322], ["B", 0.2396, 0.5753, 0.9131], ["B", 0.5036, 0.6575, 0.6794], ["O", 0.8494, 0.5542, 0.6792], ["B", 0.8261, 0.8943, 0.6577], ["O", 0.4204, 0.8818, 0.913], ["O", 0.0477, 0.9524, 0.883], ["O", 0.4012, 0.3426, 0.7502], ["B", 0.9714, 0.6877, 0.5388], ["O", 0.1941, 0.3633, 0.7209], ["O", 0.4948, 0.9083, 0.7539], ["O", 0.8786, 0.8171, 0.8069], ["Lu", 0.614, 0.2216, 0.625], ["Lu", 0.3778, 0.3738, 0.6818], ["Lu", 0.8004, 0.3625, 0.6969], ["N", 0.2333, 0.4995, 0.8766], ["O", 0.6028, 0.2035, 0.7728], ["O", 0.4491, 0.7669, 0.6744], ["O", 0.8652, 0.0528, 0.5524], ["O", 0.2616, 0.5337, 0.9515], ["O", 0.2936, 0.9025, 0.6937], ["N", 0.5358, 0.0295, 0.6376], ["Lu", 0.2294, 0.8852, 0.8939], ["B", 0.6798, 0.9686, 0.845], ["O", 0.3689, 0.5691, 0.5695], ["O", 0.9854, 0.2341, 0.8699], ["O", 0.6746, 0.8384, 0.8275], ["B", 0.4397, 0.834, 0.9507], ["B", 0.4075, 0.6394, 0.807], ["Lu", 0.6235, 0.8791, 0.5948], ["B", 0.0447, 0.2504, 0.9076], ["Lu", 0.9831, 0.9735, 0.8245], ["B", 0.6146, 0.6472, 0.9405], ["O", 0.1312, 0.6365, 0.4307], ["O", 0.188, 0.9782, 0.9512], ["O", 0.3305, 0.0974, 0.7684], ["O", 0.8501, 0.6628, 0.529], ["B", 0.4463, 0.0459, 0.8616], ["N", 0.7688, 0.7911, 0.6813], ["Lu", 0.9924, 0.9907, 0.9418], ["B", 0.0755, 0.493, 0.5142], ["Lu", 0.9396, 0.6662, 0.6369], ["O", 0.507, 0.3547, 0.5958]]}, "structure_after_r2scan": {"lattice_angstrom": [[11.106, 0.0, 0.0], [0.0, 11.106, 0.0], [0.0, 0.0, 32.772]], "sites_fractional": [["Si", 0.0089, 0.0327, 0.4285], ["Ge", 0.2371, 0.2343, 0.4189], ["Si", 0.0367, 0.5101, 0.4291], ["Ge", 0.2265, 0.7289, 0.4092], ["Si", 0.5293, 0.9911, 0.4277], ["Ge", 0.7217, 0.2311, 0.4397], ["Si", 0.5218, 0.5099, 0.4218], ["Ge", 0.7169, 0.7248, 0.4224], ["Si", 0.1203, 0.3761, 0.3793], ["Ge", 0.3875, 0.11, 0.3843], ["Si", 0.1091, 0.8897, 0.3824], ["Ge", 0.3875, 0.619, 0.3776], ["Si", 0.629, 0.3632, 0.383], ["Ge", 0.8665, 0.1369, 0.3852], ["Si", 0.6265, 0.8737, 0.3771], ["Ge", 0.8809, 0.6142, 0.3865], ["Si", 0.997, 0.2476, 0.3398], ["Ge", 0.2479, 0.0004, 0.34], ["Si", 0.9965, 0.7464, 0.3415], ["Ge", 0.2452, 0.4985, 0.3378], ["Si", 0.5014, 0.2481, 0.3408], ["Ge", 0.753, 0.0042, 0.3395], ["Si", 0.5038, 0.7526, 0.3373], ["Ge", 0.7476, 0.4961, 0.3412], ["Si", 0.1223, 0.125, 0.2965], ["Ge", 0.3778, 0.375, 0.2965], ["Si", 0.1223, 0.625, 0.2965], ["Ge", 0.3778, 0.875, 0.2965], ["Si", 0.6223, 0.125, 0.2965], ["Ge", 0.8778, 0.375, 0.2965], ["Si", 0.6223, 0.625, 0.2965], ["Ge", 0.8778, 0.875, 0.2965], ["Si", 0.0027, 0.0, 0.2542], ["Ge", 0.2472, 0.25, 0.2542], ["Si", 0.0027, 0.5, 0.2542], ["Ge", 0.2472, 0.75, 0.2542], ["Si", 0.5027, 0.0, 0.2542], ["Ge", 0.7472, 0.25, 0.2542], ["Si", 0.5027, 0.5, 0.2542], ["Ge", 0.7472, 0.75, 0.2542], ["Si", 0.1223, 0.375, 0.2118], ["Ge", 0.3778, 0.125, 0.2118], ["Si", 0.1223, 0.875, 0.2118], ["Ge", 0.3778, 0.625, 0.2118], ["Si", 0.6223, 0.375, 0.2118], ["Ge", 0.8778, 0.125, 0.2118], ["Si", 0.6223, 0.875, 0.2118], ["Ge", 0.8778, 0.625, 0.2118], ["Si", 0.0027, 0.25, 0.1694], ["Ge", 0.2472, 0.0, 0.1694], ["Si", 0.0027, 0.75, 0.1694], ["Ge", 0.2472, 0.5, 0.1694], ["Si", 0.5027, 0.25, 0.1694], ["Ge", 0.7472, 0.0, 0.1694], ["Si", 0.5027, 0.75, 0.1694], ["Ge", 0.7472, 0.5, 0.1694], ["Si", 0.1223, 0.125, 0.1271], ["Ge", 0.3778, 0.375, 0.1271], ["Si", 0.1223, 0.625, 0.1271], ["Ge", 0.3778, 0.875, 0.1271], ["Si", 0.6223, 0.125, 0.1271], ["Ge", 0.8778, 0.375, 0.1271], ["Si", 0.6223, 0.625, 0.1271], ["Ge", 0.8778, 0.875, 0.1271], ["Si", 0.0042, 0.0028, 0.0848], ["Ge", 0.2373, 0.2573, 0.0809], ["Si", 0.0027, 0.4976, 0.0844], ["Ge", 0.2561, 0.7457, 0.0864], ["Si", 0.4965, 0.0011, 0.0831], ["Ge", 0.7477, 0.2492, 0.0844], ["Si", 0.4979, 0.4985, 0.0847], ["Ge", 0.7516, 0.7482, 0.0868], ["Si", 0.1065, 0.3818, 0.0345], ["Ge", 0.3656, 0.1281, 0.039], ["Si", 0.1258, 0.8687, 0.0474], ["Ge", 0.3757, 0.6192, 0.0403], ["Si", 0.6174, 0.374, 0.0431], ["Ge", 0.8912, 0.1369, 0.041], ["Si", 0.6225, 0.8631, 0.0454], ["Ge", 0.8805, 0.6258, 0.0439], ["Si", 0.953, 0.2835, 0.9866], ["Ge", 0.2513, 0.9744, 0.9993], ["Si", 0.025, 0.7369, 0.0043], ["Ge", 0.1897, 0.5657, 0.0005], ["Si", 0.5208, 0.2263, 0.0009], ["Ge", 0.7365, 0.0138, 0.0089], ["Si", 0.551, 0.6994, 0.0059], ["Ge", 0.7537, 0.4918, 0.0025], ["Lu", 0.0545, 0.244, 0.4993], ["O", 0.6362, 0.584, 0.5245], ["O", 0.2112, 0.983, 0.584], ["O", 0.9843, 0.3831, 0.6934], ["B", 0.1609, 0.6282, 0.8607], ["Lu", 0.5211, 0.7808, 0.8655], ["O", 0.029, 0.5154, 0.6082], ["O", 0.0546, 0.5993, 0.5265], ["O", 0.5134, 0.396, 0.7992], ["O", 0.8946, 0.2514, 0.5343], ["O", 0.0673, 0.5609, 0.7273], ["N", 0.3754, 0.7291, 0.8258], ["B", 0.158, 0.3942, 0.8734], ["N", 0.9882, 0.1961, 0.9463], ["O", 0.6246, 0.111, 0.923], ["O", 0.9544, 0.9886, 0.4708], ["O", 0.5894, 0.2714, 0.6838], ["N", 0.74, 0.0264, 0.6567], ["B", 0.3838, 0.3533, 0.4795], ["O", 0.616, 0.101, 0.4408], ["O", 0.9233, 0.022, 0.7446], ["B", 0.4396, 0.431, 0.768], ["O", 0.1257, 0.3975, 0.536], ["O", 0.605, 0.6525, 0.6588], ["B", 0.5153, 0.1654, 0.9211], ["O", 0.7807, 0.4738, 0.5586], ["B", 0.2255, 0.0929, 0.5654], ["N", 0.5949, 0.629, 0.4406], ["N", 0.389, 0.5558, 0.769], ["O", 0.3759, 0.8801, 0.986], ["B", 0.0043, 0.3065, 0.8381], ["B", 0.0957, 0.6487, 0.6969], ["O", 0.6946, 0.2128, 0.5576], ["O", 0.7823, 0.316, 0.6315], ["B", 0.5794, 0.9066, 0.7436], ["O", 0.7772, 0.9935, 0.955], ["Lu", 0.0147, 0.7132, 0.7747], ["Lu", 0.0799, 0.9501, 0.703], ["N", 0.1907, 0.7045, 0.8973], ["N", 0.4625, 0.7619, 0.5613], ["N", 0.6479, 0.6011, 0.9784], ["O", 0.823, 0.2539, 0.7527], ["Lu", 0.4552, 0.1613, 0.7264], ["O", 0.5525, 0.9962, 0.8509], ["B", 0.8092, 0.1698, 0.5486], ["O", 0.3398, 0.9952, 0.8479], ["Lu", 0.308, 0.9218, 0.7868], ["B", 0.7497, 0.8298, 0.7971], ["O", 0.431, 0.3456, 0.517], ["O", 0.6114, 0.6459, 0.9], ["Lu", 0.3254, 0.0405, 0.637], ["B", 0.3777, 0.6186, 0.7312], ["B", 0.0689, 0.4371, 0.7174], ["O", 0.1102, 0.1417, 0.44], ["B", 0.821, 0.3136, 0.7901], ["O", 0.9336, 0.9085, 0.6483], ["N", 0.2257, 0.421, 0.6345], ["Lu", 0.5682, 0.7671, 0.5005], ["Lu", 0.5919, 0.3973, 0.5524], ["O", 0.4775, 0.8995, 0.4605], ["Lu", 0.1895, 0.2492, 0.7777], ["B", 0.7539, 0.5708, 0.535], ["O", 0.7147, 0.3425, 0.8085], ["O", 0.0857, 0.1477, 0.7266], ["O", 0.9686, 0.7733, 0.5598], ["B", 0.3447, 0.8106, 0.6984], ["B", 0.0048, 0.1108, 0.7552], ["O", 0.7448, 0.9697, 0.886], ["Lu", 0.9183, 0.3668, 0.5915], ["Lu", 0.0205, 0.042, 0.6011], ["O", 0.6213, 0.1228, 0.0043], ["O", 0.4317, 0.4294, 0.4503], ["O", 0.6677, 0.886, 0.5387], ["B", 0.8047, 0.5895, 0.7094], ["Lu", 0.7353, 0.0791, 0.7546], ["O", 0.1184, 0.3394, 0.9101], ["O", 0.4386, 0.5785, 0.6959], ["O", 0.4356, 0.1403, 0.8905], ["O", 0.9732, 0.8202, 0.9686], ["O", 0.0301, 0.1368, 0.795], ["B", 0.7161, 0.718, 0.652], ["N", 0.5219, 0.7527, 0.9585], ["Lu", 0.8441, 0.8906, 0.5172], ["Lu", 0.1324, 0.2548, 0.6683], ["O", 0.1117, 0.8903, 0.7837], ["N", 0.8543, 0.3926, 0.9772], ["Lu", 0.2935, 0.3663, 0.574], ["B", 0.7104, 0.0261, 0.9206], ["O", 0.7434, 0.8115, 0.4666], ["B", 0.6035, 0.3101, 0.7938], ["B", 0.7665, 0.7886, 0.7242], ["B", 0.1355, 0.517, 0.6338], ["O", 0.4835, 0.2422, 0.9526], ["O", 0.2802, 0.2874, 0.4692], ["O", 0.099, 0.651, 0.8269], ["O", 0.7361, 0.5019, 0.7258], ["B", 0.6128, 0.0066, 0.6699], ["O", 0.134, 0.0571, 0.6544], ["O", 0.3206, 0.7283, 0.7298], ["N", 0.0245, 0.4385, 0.4732], ["N", 0.8393, 0.6893, 0.7352], ["O", 0.0226, 0.2236, 0.6144], ["O", 0.3329, 0.2047, 0.674], ["O", 0.0718, 0.7626, 0.7116], ["B", 0.4245, 0.6509, 0.5655], ["O", 0.9273, 0.3455, 0.8077], ["O", 0.7448, 0.7379, 0.6116], ["N", 0.7027, 0.855, 0.7559], ["O", 0.138, 0.1283, 0.539], ["O", 0.3089, 0.1707, 0.5822], ["O", 0.758, 0.0357, 0.8175], ["N", 0.5824, 0.0035, 0.714], ["N", 0.1292, 0.629, 0.6569], ["N", 0.1293, 0.3395, 0.8351], ["B", 0.2203, 0.5871, 0.9136], ["B", 0.4963, 0.6724, 0.6746], ["O", 0.8304, 0.591, 0.6678], ["B", 0.8116, 0.9232, 0.6609], ["O", 0.4109, 0.8771, 0.9125], ["O", 0.0434, 0.9605, 0.8799], ["O", 0.4105, 0.3588, 0.7366], ["B", 0.9599, 0.6707, 0.5367], ["O", 0.1666, 0.3726, 0.7291], ["O", 0.4821, 0.8793, 0.7648], ["O", 0.8692, 0.8126, 0.8041], ["Lu", 0.6354, 0.1953, 0.6244], ["Lu", 0.4166, 0.3796, 0.6665], ["Lu", 0.782, 0.3492, 0.6947], ["N", 0.207, 0.5124, 0.8773], ["O", 0.586, 0.2033, 0.7746], ["O", 0.4372, 0.78, 0.6715], ["O", 0.8523, 0.054, 0.5567], ["O", 0.253, 0.5464, 0.9514], ["O", 0.2852, 0.9146, 0.6957], ["N", 0.5257, 0.0152, 0.6371], ["Lu", 0.2221, 0.8955, 0.8935], ["B", 0.6849, 0.9734, 0.8461], ["O", 0.3964, 0.5393, 0.5671], ["O", 0.9599, 0.2467, 0.8728], ["O", 0.6762, 0.8405, 0.8312], ["B", 0.4327, 0.8397, 0.9513], ["B", 0.38, 0.6379, 0.8016], ["Lu", 0.5973, 0.8626, 0.5961], ["B", 0.0234, 0.2605, 0.9095], ["Lu", 0.9647, 0.9739, 0.8224], ["B", 0.6003, 0.6596, 0.9399], ["O", 0.1308, 0.6247, 0.4332], ["O", 0.1761, 0.9837, 0.9514], ["O", 0.316, 0.1072, 0.768], ["O", 0.8434, 0.6502, 0.5216], ["B", 0.4445, 0.0462, 0.8627], ["N", 0.753, 0.8127, 0.6803], ["Lu", 0.9807, 0.993, 0.9385], ["B", 0.068, 0.4831, 0.5116], ["Lu", 0.9518, 0.6934, 0.6281], ["O", 0.4962, 0.3418, 0.6054]]}, "definitions": "The barrier for holes is the channel's valence edge less the insulator's, and that for electrons is the insulator's conduction edge less the channel's. By our own rule, the glass's valence edge passes over one filled level for every 20 anions, which in oxides usually puts it 0.2 to 0.7 eV under the highest, and with nitrogen can put it further. Its conduction edge passes over up to as many empty levels that are spread over fewer than ten atoms.", "notes_on_the_results": {"why_null": "Most of this design's stacks have no gap, so charge can cross their interfaces and pin the line-up. The mean barriers are left null, as are those of each stack with no gap."}, "run_times": ["r²SCAN and HSE06 on the channel's crystal in our DFT code (8 atoms): 40 s on 16 vCPUs (AMD EPYC).", "melt, quench and vibrations of the glass with PET-MAD, 6 runs (118 atoms): 3,430 to 3,648 s each on 4 vCPUs (AMD EPYC).", "r²SCAN relaxation of the glass in our DFT code, 6 runs (118 atoms): 251 to 971 s each on 16 vCPUs (AMD EPYC, Intel Xeon).", "levels of the glass in our DFT code, once with HSE06 and twice with dielectric-dependent PBE0, 6 runs (118 atoms): 311 to 1,486 s each on 16 vCPUs (AMD EPYC, Intel Xeon).", "melt and quench of the insulator on the channel with PET-MAD, 10 runs (244 atoms): 1,081 to 1,973 s each on 16 vCPUs (AMD EPYC, Intel Xeon).", "r²SCAN relaxation of the stack in our DFT code, 10 runs (244 atoms): 252 to 911 s each on 16 vCPUs (AMD EPYC, Intel Xeon)."]}